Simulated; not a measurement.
{"title": "Ga(CH₃)₃(g) + NH₂* → NH(Ga(CH₃)₂)* + CH₄(g), at a surface Al atom on otherwise H-covered AlN(0001)", "sort": "exchange with a surface group", "process": "epitaxy on AlN from the vapour, or its doping, pretreatment or contamination", "equation": "Ga(CH₃)₃(g) + NH₂* → NH(Ga(CH₃)₂)* + CH₄(g)", "surface": "H-covered AlN(0001): the face that ends in Al. Three top atoms in four bear H, except at the reacting site. The site is two neighbouring top atoms (Al and Al), of which the first bears NH₂ and the second H. The step takes place at the first of those two atoms. In the equation, * marks a group on the surface.", "molecules": ["trimethylgallium"], "series": [{"series": "exchange with a surface group, as the crystal changes (reaction: Ga(CH₃)₃(g) + NH₂* → NH(Ga(CH₃)₂)* + CH₄(g); face: (0001); cover of the other sites: H; other atom's group: H)", "what_changes": "the crystal", "here": "AlN, at a surface Al atom, with one top atom in four uncovered"}, {"series": "exchange with a surface group, as the reaction changes (crystal: AlN; face: (0001); cover of the other sites: H; other atom's group: H; at a surface Al atom, with one top atom in four uncovered)", "what_changes": "the reaction", "here": "Ga(CH₃)₃(g) + NH₂* → NH(Ga(CH₃)₂)* + CH₄(g)"}], "method": {"slab": "The slab has 8 atomic layers, and was built at the bulk's r²SCAN+rVV10 lattice constants. Its lowest two layers are held, as is the underside's ending of H on three dangling bonds in four and BF₃ on the fourth. The top's reconstruction and cover were chosen, and weren't tested against others. For this record DFT relaxed all but the 45 held atoms of the slab's 128 (Al₄₈B₃N₄₉H₁₉F₉), in a periodic cell of 10.75 by 10.75 Å at 120° (1.00 nm²) that is 27.5 Å high.", "dft": "Plane-wave PAW DFT in our DFT code, with a cutoff of 570 eV (around which the plane waves fade out), a 2×2 mesh of k-points shifted from Γ by 0.5 and 0.5 of a step, Gaussian smearing of 0.02 eV and a dipole correction. Each gas is one molecule in a box, at the same cutoff. Structures were converged on r²SCAN+rVV10's own forces, to 0.03 eV/Å unless a doubt says otherwise, by our optimiser, in which a learned potential only chooses the next point. Each energy is then a single point with a search for lower electronic states, magnetic ones included. The values in HSE06-D3(BJ), rev-vdW-DF2, RPBE and ωB97M-V are such single points on r²SCAN+rVV10's structures, and not those methods' own minima or saddles. RPBE has no dispersion term, so can put a state that dispersion binds, as it does a large adsorbed molecule, far too high.", "search": "Paths were searched with the potential PET-MAD (PET-MAD-S 1.6, learned from r²SCAN without spin), with D3(BJ) added. From 2 choices of reacting atoms it relaxed 112 poses with the bonds half made, tried to climb from 16 of them to saddles, and drove the bonds from 26 other starts, and found 4 paths, repeats included. 2 of the lowest paths were then tried in DFT. The record gives one that runs downhill from the gas if there is one, and otherwise the lowest, preferring those without side reactions. Each saddle has a negative curvature in DFT, and was followed down on both sides. A lower path, or another reaction altogether, may exist. Any barrier between the gas and the path's start wasn't searched for in DFT.", "zero_point_terms": "They are harmonic, from the vibrations of 18 atoms at and around the reacting bonds, with all the others held. Each is for r²SCAN+rVV10's own states, and needn't suit a method whose value is between others.", "warnings": "The optimiser's points go through the program's interface for dynamics, which can warn of a trajectory's energy whenever the search jumps to an unrelated structure. A real change of electronic state at a given structure shows against its single point, and is then listed as a doubt."}, "known_errors": ["This sort of step hasn't been checked against measurements. Where 17 of our saddles' energies from the gas were set against experiments, mostly for small molecules on silicon and metals, r²SCAN+rVV10 was off by 0.38 eV on average (70% of their mean size), and too low in 16. On the same structures the error was 0.30 eV (55%) in rev-vdW-DF2, 0.28 eV (51%) in RPBE.", "In 94 random steps of this kind, a second search with two to four times the tries found a path more than 0.1 eV lower, or one with no barrier, in 6, where barriers averaged 1.0 eV. Six slower ones hadn't ended, and neither search can find a mechanism that wasn't among its routes.", "On our structures, mostly of non-metals, VASP's single points repeated 133 of r²SCAN+rVV10's barriers to 0.008 eV on average (1% of their mean size), and 159 reaction energies to 0.012 eV (1%). A finer k-mesh moved such values by under 0.01 eV on average (under 1%), and by 0.17 eV at most.", "Energies are electronic ones, extrapolated to no smearing, with no zero-point, thermal or entropy terms and no spin–orbit coupling. They hold for this slab and coverage, and the slab's size wasn't varied for this case."], "doubts": ["Some of these results are doubtful; see the notes after them."], "reacting_bonds": {"site_and_mechanism": "the two bonds swap partners", "bonds_to_form": ["Ga129–N126", "C130–H127"], "bonds_to_break": ["Ga129–C130", "N126–H127"]}, "outcome": "One saddle was found on the path.", "values": [{"quantity": "barrier", "definition": "The energy of the saddle less that of the path's start.", "eV": {"r²SCAN+rVV10": 1.41, "HSE06-D3(BJ)": 1.49, "rev-vdW-DF2": 1.36, "RPBE": 1.39, "ωB97M-V": 1.61}, "agreement": "The slab's 4 methods with dispersion span 0.25 eV, or 18% of r²SCAN+rVV10's value.", "zero_point_term_to_add_eV": {"r²SCAN+rVV10": -0.1}}, {"quantity": "saddle's energy from the gas", "definition": "The energy of the saddle less that of the reactants apart. It's negative where the saddle lies below the gas's level.", "eV": {"r²SCAN+rVV10": 0.87, "HSE06-D3(BJ)": 0.83, "rev-vdW-DF2": 0.9, "RPBE": 1.68, "ωB97M-V": 1.05}, "agreement": "The slab's 4 methods with dispersion agree on the sign, and span 0.22 eV, or 25% of r²SCAN+rVV10's value. RPBE, without dispersion, has the same sign as r²SCAN+rVV10.", "zero_point_term_to_add_eV": {"r²SCAN+rVV10": -0.06}}, {"quantity": "reverse barrier", "definition": "The energy of the saddle less that of the path's end.", "eV": {"r²SCAN+rVV10": 2.75, "HSE06-D3(BJ)": 2.84, "rev-vdW-DF2": 2.54, "RPBE": 2.26, "ωB97M-V": 2.89}, "agreement": "The slab's 4 methods with dispersion span 0.35 eV, or 13% of r²SCAN+rVV10's value.", "zero_point_term_to_add_eV": {"r²SCAN+rVV10": -0.11}}, {"quantity": "largest rise", "definition": "Each method's own largest rise from one state to a later one, between the reactants and the products, among the states that it calculated. In r²SCAN+rVV10 it's from the path's start to the saddle.", "eV": {"r²SCAN+rVV10": 1.41, "HSE06-D3(BJ)": 1.49, "rev-vdW-DF2": 1.36, "RPBE": 1.68, "ωB97M-V": 1.61}, "agreement": "The slab's 4 methods with dispersion span 0.25 eV, or 18% of r²SCAN+rVV10's value.", "zero_point_term_to_add_eV": {"r²SCAN+rVV10": -0.1}}, {"quantity": "adsorption energy", "definition": "The energy of the path's start less that of the reactants apart. It's negative where the gas binds, before it reacts. Only places near the reacting sites were searched.", "eV": {"r²SCAN+rVV10": -0.53, "HSE06-D3(BJ)": -0.66, "rev-vdW-DF2": -0.45, "RPBE": 0.29, "ωB97M-V": -0.56}, "agreement": "The slab's 4 methods with dispersion agree on the sign, and span 0.21 eV, or 40% of r²SCAN+rVV10's value. RPBE, without dispersion, has the opposite sign to r²SCAN+rVV10.", "zero_point_term_to_add_eV": {"r²SCAN+rVV10": 0.04}}, {"quantity": "reaction energy", "definition": "The energy of the products apart less that of the reactants apart. It's negative where the step releases energy. The surface after was relaxed from this path's end, and may not be in its lowest form.", "eV": {"r²SCAN+rVV10": -1.33, "HSE06-D3(BJ)": -1.41, "rev-vdW-DF2": -1.22, "RPBE": -0.73, "ωB97M-V": -1.28}, "agreement": "The slab's 4 methods with dispersion agree on the sign, and span 0.19 eV, or 14% of r²SCAN+rVV10's value. RPBE, without dispersion, has the same sign as r²SCAN+rVV10.", "zero_point_term_to_add_eV": {"r²SCAN+rVV10": 0.0}}, {"quantity": "reaction energy before anything leaves", "definition": "The energy of the path's end less that of the reactants apart.", "eV": {"r²SCAN+rVV10": -1.87, "HSE06-D3(BJ)": -2.01, "rev-vdW-DF2": -1.64, "RPBE": -0.57, "ωB97M-V": -1.84}, "agreement": "The slab's 4 methods with dispersion agree on the sign, and span 0.37 eV, or 20% of r²SCAN+rVV10's value. RPBE, without dispersion, has the same sign as r²SCAN+rVV10.", "zero_point_term_to_add_eV": {"r²SCAN+rVV10": 0.05}}, {"quantity": "desorption energy of what leaves", "definition": "The energy of the products apart less that of the path's end. It includes the surface's relaxation afterwards, and no barrier to it was searched for.", "eV": {"r²SCAN+rVV10": 0.54, "HSE06-D3(BJ)": 0.59, "rev-vdW-DF2": 0.42, "RPBE": -0.15, "ωB97M-V": 0.57}, "agreement": "The slab's 4 methods with dispersion agree on the sign, and span 0.17 eV, or 31% of r²SCAN+rVV10's value. RPBE, without dispersion, has the opposite sign to r²SCAN+rVV10.", "zero_point_term_to_add_eV": {"r²SCAN+rVV10": -0.04}}], "rate_constants": {"about": "log₁₀ of rates in s⁻¹ over one saddle at one site, by harmonic transition-state theory. Each takes its method's energies, and r²SCAN+rVV10's quantum vibrations of the atoms that the zero-point terms cover, with those under 50 cm⁻¹ raised to that. The spread is that of the methods with dispersion. It isn't the whole error, since tunnelling, other paths, anharmonic motion and the other atoms' entropy are left out. None is given where a barrier is too low for the theory, or from a molecule that the method binds by under 3kT. They haven't been checked against measurements, and aren't rates of growth or etching.", "tables": [{"of": "From the gas over the saddle. It's for a free site and an ideal gas at 1 Torr, and holds while adsorbed molecules mostly desorb again. None is given where they would mostly fill the site.", "rates": [{"celsius": 1100, "log10_per_second": {"r²SCAN+rVV10": -2.8, "HSE06-D3(BJ)": -2.7, "rev-vdW-DF2": -2.9, "RPBE": -5.8, "ωB97M-V": -3.5}, "spread_in_decades": 0.8}, {"celsius": 1350, "log10_per_second": {"r²SCAN+rVV10": -2.2, "HSE06-D3(BJ)": -2.1, "rev-vdW-DF2": -2.3, "RPBE": -4.7, "ωB97M-V": -2.8}, "spread_in_decades": 0.7}, {"celsius": 1600, "log10_per_second": {"r²SCAN+rVV10": -1.8, "HSE06-D3(BJ)": -1.7, "rev-vdW-DF2": -1.9, "RPBE": -4.0, "ωB97M-V": -2.3}, "spread_in_decades": 0.6}]}, {"of": "From the path's start over the saddle. The molecule can desorb instead, so this doesn't rank gases by how readily they react.", "rates": [{"celsius": 1100, "log10_per_second": {"r²SCAN+rVV10": 7.3, "HSE06-D3(BJ)": 7.0, "rev-vdW-DF2": 7.5, "RPBE": null, "ωB97M-V": 6.6}, "spread_in_decades": 0.9}, {"celsius": 1350, "log10_per_second": {"r²SCAN+rVV10": 8.1, "HSE06-D3(BJ)": 7.8, "rev-vdW-DF2": null, "RPBE": null, "ωB97M-V": 7.5}}, {"celsius": 1600, "log10_per_second": {"r²SCAN+rVV10": 8.7, "HSE06-D3(BJ)": 8.4, "rev-vdW-DF2": null, "RPBE": null, "ωB97M-V": 8.1}}]}, {"of": "Backwards from the path's end over the saddle. The molecule can desorb instead, so this doesn't rank gases by how readily they react.", "rates": [{"celsius": 1100, "log10_per_second": {"r²SCAN+rVV10": 3.5, "HSE06-D3(BJ)": 3.1, "rev-vdW-DF2": 4.2, "RPBE": null, "ωB97M-V": 2.9}, "spread_in_decades": 1.3}, {"celsius": 1350, "log10_per_second": {"r²SCAN+rVV10": 5.0, "HSE06-D3(BJ)": 4.7, "rev-vdW-DF2": null, "RPBE": null, "ωB97M-V": 4.5}}, {"celsius": 1600, "log10_per_second": {"r²SCAN+rVV10": 6.1, "HSE06-D3(BJ)": 5.8, "rev-vdW-DF2": null, "RPBE": null, "ωB97M-V": 5.7}}]}]}, "states": {"about": "All of these are r²SCAN+rVV10's, unless a key names another method. An atom's number is its place in the cell, and a bonded neighbour is any atom within about 1.3 times the sum of the covalent radii, which at a saddle can be a mere contact. Energies count from the surface before the step, with any arriving gas far away. An imaginary wavenumber is from DFT's curvature along a direction that the optimiser's model gave, so its size is a lower limit. Stiff vibrations are the harmonic ones above 1300 cm⁻¹, of the atoms around the reacting bonds alone. A slab's gap and edges are those of the whole thin slab at its k-points, surface states and underside included, so they aren't the material's own. Those points omit Γ, so they can overstate even the slab's gap, and serve only to compare states. Where a molecule has no bound empty level, its LUMO is a state of its box. The dipole is the whole cell's, and is positive where its positive end is on top.", "in_order": [{"state": "the surface before the step", "is": "a minimum", "lengths_Å": {"N126–H127": 1.02}, "stiff_vibrations_per_cm": [1553, 3384, 3486], "bonded_neighbours_Å": {"N126": "H128 1.02, H127 1.02, Al6 2.00, Al10 2.02", "H127": "N126 1.02"}, "bader_charges_e": {"N126": -1.65, "H127": 0.41}, "gap_eV": {"r²SCAN+rVV10": 4.24, "HSE06-D3(BJ)": 5.02}, "band_edges_from_the_vacuum_eV": {"r²SCAN+rVV10": {"highest_filled": -7.56, "lowest_empty": -3.32}, "HSE06-D3(BJ)": {"highest_filled": -8.07, "lowest_empty": -3.04}}, "dipole_e_Å": 0.08}, {"state": "the arriving gas", "is": "a molecule of GaC₃H₉", "lengths_Å": {"Ga129–C130": 1.96}, "bonded_neighbours_Å": {"Ga129": "C138 1.96, C130 1.96, C134 1.96", "C130": "H133 1.09, H132 1.09, H131 1.09, Ga129 1.96"}, "bader_charges_e": {"Ga129": 1.31, "C130": -0.41}, "homo_lumo_gap_eV": {"r²SCAN+rVV10": 5.44, "HSE06-D3(BJ)": 6.18}}, {"state": "the path's start", "is": "a minimum", "energy_eV": -0.53, "lengths_Å": {"Ga129–N126": 4.36, "C130–H127": 3.67, "Ga129–C130": 1.97, "N126–H127": 1.02}, "bonded_neighbours_Å": {"N126": "H128 1.02, H127 1.02, Al6 1.96, Al10 2.03", "H127": "N126 1.02", "Ga129": "C138 1.97, C130 1.97, C134 1.99", "C130": "H133 1.09, H132 1.09, H131 1.09, Ga129 1.97"}, "bader_charges_e": {"N126": -1.66, "H127": 0.41, "Ga129": 1.31, "C130": -0.41, "sum over the atoms from the gas": -0.07}, "gap_eV": {"r²SCAN+rVV10": 2.69, "HSE06-D3(BJ)": 3.52}, "dipole_e_Å": -0.07}, {"state": "the saddle", "is": "a saddle", "energy_eV": 0.87, "lengths_Å": {"Ga129–N126": 2.43, "C130–H127": 1.41, "Ga129–C130": 2.15, "N126–H127": 1.38}, "angles_deg": {"C130–Ga129–N126": 74, "H127–N126–Ga129": 49, "Ga129–C130–H127": 58, "N126–H127–C130": 169}, "imaginary_wavenumber_per_cm": 1303, "bonded_neighbours_Å": {"N126": "H128 1.03, Al6 1.99, Al10 1.99, Ga129 2.43", "H127": "Ga129 1.84", "Ga129": "H127 1.84, C138 1.93, C134 1.94, C130 2.15, N126 2.43", "C130": "H132 1.09, H133 1.09, H131 1.10, Ga129 2.15"}, "bader_charges_e": {"N126": -1.81, "H127": 0.34, "Ga129": 1.35, "C130": -0.45}, "gap_eV": {"r²SCAN+rVV10": 3.85, "HSE06-D3(BJ)": 4.66}, "dipole_e_Å": 0.54}, {"state": "the path's end", "is": "a minimum", "energy_eV": -1.87, "lengths_Å": {"Ga129–N126": 2.0, "C130–H127": 1.1, "Ga129–C130": 4.39, "N126–H127": 5.34}, "bonded_neighbours_Å": {"N126": "H128 1.02, Al6 1.95, Al10 1.96, Ga129 2.00", "H127": "C130 1.10", "Ga129": "H121 1.81, C138 1.95, C134 1.96, N126 2.00", "C130": "H131 1.09, H132 1.09, H133 1.10, H127 1.10, Al5 2.34"}, "bader_charges_e": {"N126": -1.86, "H127": 0.03, "Ga129": 1.37, "C130": -0.3}, "gap_eV": {"r²SCAN+rVV10": 3.84, "HSE06-D3(BJ)": 4.66}, "dipole_e_Å": 0.41, "other_bonds_since_the_reactants": "Al5–C130 and H121–Ga129 formed"}, {"state": "the surface after the step", "is": "a minimum", "lengths_Å": {"Ga129–N126": 2.01}, "bonded_neighbours_Å": {"N126": "H128 1.02, Al6 1.94, Al10 1.95, Ga129 2.01", "Ga129": "H121 1.83, C138 1.95, C134 1.96, N126 2.01"}, "bader_charges_e": {"N126": -1.87, "Ga129": 1.37}, "gap_eV": {"r²SCAN+rVV10": 3.65, "HSE06-D3(BJ)": 4.46}, "band_edges_from_the_vacuum_eV": {"r²SCAN+rVV10": {"highest_filled": -6.88, "lowest_empty": -3.23}, "HSE06-D3(BJ)": {"highest_filled": -7.43, "lowest_empty": -2.97}}, "dipole_e_Å": 0.15, "other_bonds_since_the_reactants": "H121–Ga129 formed"}, {"state": "the leaving gas", "is": "a molecule of CH₄", "lengths_Å": {"C130–H127": 1.09}, "bonded_neighbours_Å": {"H127": "C130 1.09", "C130": "H133 1.09, H127 1.09, H132 1.09, H131 1.09"}, "bader_charges_e": {"H127": -0.01, "C130": 0.02}, "homo_lumo_gap_eV": {"r²SCAN+rVV10": 9.74, "HSE06-D3(BJ)": 10.18}}]}, "structures": {"about": "Positions in Å of the reacting groups and the atoms that hold them, with the vacuum along +z. The slab is periodic in its plane, so two bonded atoms may be printed a cell apart. The minima and saddles are r²SCAN+rVV10's.", "the path's start": "Al5 -1.78 3.09 15.73; Al6 3.55 3.28 16.07; Al10 3.56 6.02 16.11; H121 6.19 4.67 17.64; N126 3.39 4.58 17.53; H127 4.25 4.62 18.08; H128 2.62 4.59 18.20; Ga129 5.84 7.45 19.72; C130 6.94 5.90 20.23; H131 7.09 5.95 21.31; H132 6.48 4.95 19.99; H133 7.93 5.93 19.76; C134 3.88 7.15 19.50; H135 3.32 7.95 19.99; H136 3.54 7.18 18.46; H137 3.57 6.19 19.93; C138 6.44 9.24 20.26; H139 5.81 10.04 19.86; H140 6.41 9.30 21.35; H141 7.47 9.44 19.96", "the saddle": "Al5 -1.78 3.10 15.72; Al6 3.55 3.31 16.09; Al10 3.56 6.01 16.12; H121 6.22 4.66 17.66; N126 3.30 4.64 17.55; H127 3.99 4.11 18.62; H128 2.34 4.56 17.90; Ga129 3.56 5.42 19.83; C130 4.45 3.46 19.78; H131 4.78 3.69 20.81; H132 3.74 2.64 19.86; H133 5.36 3.14 19.27; C134 1.72 5.21 20.43; H135 1.66 5.41 21.50; H136 1.08 5.93 19.92; H137 1.35 4.21 20.24; C138 4.88 6.82 19.98; H139 4.55 7.73 19.49; H140 5.02 7.03 21.04; H141 5.83 6.51 19.55", "the path's end": "Al5 -1.77 3.10 15.96; Al6 3.54 3.31 16.10; Al10 3.55 6.02 16.10; H121 6.18 4.65 17.65; N126 3.41 4.66 17.50; H127 8.86 4.12 17.92; H128 2.57 4.66 18.09; Ga129 4.86 4.67 18.88; C130 8.92 3.09 18.30; H131 9.07 3.27 19.37; H132 8.00 2.51 18.20; H133 9.82 2.54 18.01; C134 4.94 2.95 19.83; H135 5.97 2.65 20.04; H136 4.42 3.08 20.78; H137 4.47 2.14 19.28; C138 4.98 6.39 19.79; H139 4.57 7.22 19.21; H140 4.43 6.31 20.73; H141 6.02 6.64 20.03"}, "notes_on_the_results": {"doubts": ["As relaxed, the surface differs from the surface as it was built and described: it has gained 1 Al–N bond.", "Off the path, the search met a minimum at -1.78 eV in r²SCAN+rVV10, in which bonds have already changed (Al1–C138 and H119–Ga129 formed, and Ga129–C138 parted). So there may be an easier way, and no value counts from it."]}, "run_times": ["relaxations with the learned potential PET-MAD and D3(BJ) (128 atoms): 161 s on 8 vCPUs (AMD EPYC).", "search for the step's paths with the learned potential PET-MAD and D3(BJ) (141 atoms): 6,424 s on 16 vCPUs (AMD EPYC).", "r²SCAN+rVV10 relaxation in our DFT code, with the learned potential PET-MAD choosing the steps, 4 runs (128 to 141 atoms): 78 to 213 s each on 16 vCPUs (AMD EPYC, Intel Xeon).", "r²SCAN+rVV10 single point in our DFT code, with a search for lower electronic states, 7 runs (128 to 141 atoms): 80 to 324 s each on 16 vCPUs (AMD EPYC, Intel Xeon).", "r²SCAN+rVV10 relaxation of a molecule in our DFT code, with the learned potential PET-MAD choosing the steps, 2 runs (5 to 13 atoms): 36 to 50 s each on 8 vCPUs (AMD EPYC, Intel Xeon).", "r²SCAN+rVV10 single point of a molecule in our DFT code, with a search for lower electronic states, 2 runs (5 to 13 atoms): 27 to 30 s each on 8 vCPUs (AMD EPYC, AMD EPYC 9755).", "r²SCAN+rVV10 search for saddles and their ends in our DFT code, with the learned potential PET-MAD choosing the steps (141 atoms): 1,800 s on 16 vCPUs (AMD EPYC 9755).", "rev-vdW-DF2 single point of a molecule in our DFT code, with a search for lower electronic states, 2 runs (5 to 13 atoms): 15 to 36 s each on 8 vCPUs (AMD EPYC, AMD EPYC 9755).", "RPBE single point of a molecule in our DFT code, with a search for lower electronic states, 2 runs (5 to 13 atoms): 12 to 21 s each on 8 vCPUs (AMD EPYC, AMD EPYC 9755).", "HSE06-D3(BJ) single point of a molecule in our DFT code, with a search for lower electronic states, 2 runs (5 to 13 atoms): 44 to 51 s each on 8 vCPUs (AMD EPYC, Intel Xeon).", "ωB97M-V single point of a molecule in our DFT code, with a search for lower electronic states, 2 runs (5 to 13 atoms): 107 to 110 s each on 8 vCPUs (AMD EPYC, Intel Xeon).", "rev-vdW-DF2 single point in our DFT code, with a search for lower electronic states, 2 runs (128 to 141 atoms): 96 to 125 s each on 16 vCPUs (Intel Xeon, Intel Xeon 6975P-C).", "RPBE single point in our DFT code, with a search for lower electronic states, 2 runs (128 to 141 atoms): 90 to 151 s each on 16 vCPUs (Intel Xeon).", "HSE06-D3(BJ) single point in our DFT code, with a search for lower electronic states, 2 runs (128 to 141 atoms): 388 to 530 s each on 16 vCPUs (AMD EPYC).", "ωB97M-V single point in our DFT code, with a search for lower electronic states, 2 runs (128 to 141 atoms): 2,624 to 3,047 s each on 16 vCPUs (Intel Xeon).", "rev-vdW-DF2 single points on 4 structures in our DFT code, with a search for lower electronic states (141 atoms): 391 s on 16 vCPUs (AMD EPYC).", "RPBE single points on 4 structures in our DFT code, with a search for lower electronic states (141 atoms): 509 s on 16 vCPUs (AMD EPYC 9755).", "HSE06-D3(BJ) single points on 4 structures in our DFT code, with a search for lower electronic states (141 atoms): 1,856 s on 16 vCPUs (AMD EPYC 9R45).", "ωB97M-V single points on 4 structures in our DFT code, with a search for lower electronic states (141 atoms): 11,191 s on 16 vCPUs (Intel Xeon 6975P-C).", "r²SCAN+rVV10 force constants by finite differences in our DFT code, 6 runs (128 to 141 atoms): 318 to 2,513 s each on 16 vCPUs (AMD EPYC, Intel Xeon).", "r²SCAN+rVV10 force constants by finite differences in our DFT code, 2 runs (5 to 13 atoms): 198 to 447 s each on 8 vCPUs (AMD EPYC, Intel Xeon)."]}